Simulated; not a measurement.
{"formula": "Rb3CrBr6", "space_group": "R-3c", "property": "relaxed structure and formation energy", "method": {"name": "r²SCAN+U+rVV10 (U = 1 eV on Cr)", "program": "dft", "known_error": "On oxides and halides with a U in our tests, it missed measured formation enthalpies by 0.03 eV per atom and volumes by 2% on average. Its competing phases and elements may have used any of our builds. Put on one zero, their energies agreed within 0.13 meV per atom in nine of ten, but about one magnetic run in fifty ended in another state."}, "notes": ["A learned potential took the relaxation's first steps, and DFT finished it. No distortion of lower symmetry was looked for, except any that an order of spins or orbitals brings, so the crystal may be unstable against one.", "The hull is built from a list of measured and predicted phases of these elements, in the same method. Most of those were relaxed by a learned potential and then loosely by DFT, which in a few left the potential's cell as it was.", "The energies of the metals with a U, and of O₂, F₂ and Cl₂, each have a shift that is fitted to measured formation enthalpies.", "The formation energy is relative to bcc Rb, Cr's fitted energy and solid Br₂.", "Our list of phases has no other structure of this formula, so none was compared.", "In our tests on five chlorides and bromides, the gap in r²SCAN with a U was up to 1.5 eV too narrow.", "r²SCAN+U+rVV10 can choose the wrong magnetic order, or give one to a crystal that really has none."], "caution": "Some of these results are doubtful; see the notes after them.", "values": {"formation_energy_eV_per_atom": -1.603, "energy_above_hull_meV_per_atom": 18, "band_gap_eV": 2.24, "gap_is_direct": false, "least_direct_gap_eV": 2.28, "density_g_per_cm3": 3.74, "volume_Å3_per_atom": 34.98, "magnetic_order": "ferromagnetic", "kind_of_order_is_decided_in_this_method": false, "net_moment_μB_per_formula_unit": 3.0, "dimensions_of_bonding": 3, "is_polar": false, "nearest_neighbours_Å": {"Cr–Br": 2.54, "Rb–Br": 3.39}, "neighbours": {"Rb": "8 Br at 3.39 to 3.54 Å", "Cr": "6 Br at 2.54 Å [CrBr₆ octahedron]", "Br": "1 Cr at 2.54 Å and 4 Rb at 3.39 to 3.54 Å"}, "lowest_mixture_of_other_formulas": [{"formula": "Rb3Cr2Br9", "space_group": "P6_3/mmc", "share_of_atoms": 0.7, "formation_energy_eV_per_atom": -1.465, "structure_is_by_analogy": true}, {"formula": "RbBr", "space_group": "Pm-3m", "share_of_atoms": 0.3, "formation_energy_eV_per_atom": -1.985, "structure_is_from": "the Materials Project"}], "energy_above_that_mixture_meV_per_atom": 18}, "structure": {"cell": {"a": 12.679, "c": 15.073}, "sites": [["Rb", "18e", 0.3671, 0, 0.25], ["Cr", "6b", 0, 0, 0], ["Br", "36f", 0.0214, 0.1716, 0.4008]], "relaxed_in": "r²SCAN+U+rVV10 (U = 1 eV on Cr)", "before_relaxation": {"source": "a calculated one from the Alexandria database", "space_group": "R-3c", "cell": {"a": 12.875, "c": 16.259}, "sites": [["Rb", "18e", 0.3623, 0, 0.25], ["Cr", "6b", 0, 0, 0], ["Br", "36f", 0.0197, 0.1703, 0.4087]]}}, "notes_on_the_results": {"notes": ["The RbBr in the mixture lies 3 meV per atom below its usual form, which is in space group Fm-3m (COD 9009737).", "The magnetic order is undecided, since the lowest states are too close to rank with confidence. The spins lie 7.5 Å or more apart and hardly couple, so they would be paramagnetic at all but the lowest temperatures.", "Occupations of the d shells' natural orbitals, out of 1 for each spin, with U = 1 eV on Cr: Cr, majority 0.99 × 3, 0.42 × 2 and minority 0.25 × 2, 0.07 × 3.", "The band gap runs from the top of the valence bands at the zone-boundary point k = (0.5, 0.5, 0) in the minority spin to the bottom of the conduction bands at Γ in the other. The least direct gap within one spin lies at the zone-boundary point k = (0.5, 0.5, 0). Here k is in the reciprocal axes of the conventional cell."]}, "run_times": {"relaxation_and_ground_state": ["The learned potential PET-OMat, first guess at the structure, which DFT may not use (20 atoms): 10 s on 4 vCPUs (Intel Xeon).", "r²SCAN+U+rVV10 single point, 14 runs (spin-polarised): from 8 s (20 atoms, 3×3×3 k-mesh) to 1.8 min (40 atoms, 64 k-points) on 16 vCPUs, summing to 5.7 min.", "r²SCAN+U+rVV10 single point, 2 runs (20 atoms, light settings): 14 s (3×3×3 k-mesh) and 21 s (16 k-points, spin-polarised) on 4 vCPUs (Intel Xeon).", "r²SCAN+U+rVV10 relaxation, 2 runs (20 atoms, 3×3×3 k-mesh, spin-polarised): 10 s (2 steps) and 21 s (7 steps) on 16 vCPUs (Intel Xeon).", "r²SCAN+U+rVV10 single point with band energies, 2 runs (20 atoms, 128 k-points, spin-polarised): 25 s (bands at 10 k-points) and 49 s (bands at 27 k-points) on 16 vCPUs (Intel Xeon).", "Together these used 2.0 vCPU-hours."]}}